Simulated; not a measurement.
{"formula": "ScZr2In", "space_group": "P4/mmm", "property": "Bader charges", "method": {"name": "r²SCAN, with Bader's analysis of the density", "program": "our DFT code", "known_error": "In our tests on over 100 crystals, our DFT code's and VASP's mean charges of an element differed by 0.01 e in the median, and by about 0.3 e at most, in perchlorates, where our DFT code's match a calculation with all the electrons."}, "notes": ["A Bader charge is not an oxidation state: in a salt it's usually smaller, and in an alloy it also counts how the atoms share the space.", "Our own script averages the atoms' charges, and gives any maximum of the density on a bond between two like atoms of a non-metal or metalloid to those atoms.", "Electrons between the atoms, as in an electride, count as an atom's unless the density has a maximum there."], "caution": "The crystal's structure or ground state is in some doubt; see the notes after the results.", "values": {"mean_charges_e": {"Sc": 1.19, "Zr": 0.25, "In": -1.7}, "mean_basin_volumes_Å3": {"Sc": 13.5, "Zr": 22.5, "In": 31.4}}, "structure": {"cell": {"a": 4.443, "c": 4.551}, "sites": [["Sc", "1a", 0, 0, 0], ["Zr", "2e", 0, 0.5, 0.5], ["In", "1c", 0.5, 0.5, 0]], "relaxed_in": "r²SCAN", "starting_structure": "a calculated one from the Alexandria database"}, "ground_state": {"method": "r²SCAN", "program": "our DFT code", "energy_above_hull_meV_per_atom": 40, "magnetic_order": "antiferromagnetic"}, "notes_on_the_results": {"notes": ["The remaining notes are on the crystal's structure and ground state.", "Another structure of this formula, one from Alexandria in space group I4/mmm, lies 5 meV per atom below the crystal.", "DFT often gives a metal weak moments that the real one lacks, so this one's may not be real."]}, "run_times": {"this_property": ["Our DFT code, r²SCAN single point with Bader charges (8 atoms, 1,210 k-points, spin-polarised): 33 s on 16 vCPUs (AMD EPYC)."]}}